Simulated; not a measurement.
{"material": "amorphous Sn₃₆In₂₈Zn₁₈Zr₁₈ oxide", "nominal_atomic_percent": {"In": 10.45, "O": 62.69, "Sn": 13.43, "Zn": 6.72, "Zr": 6.72}, "how_its_cells_were_made": "The learned potential PET-MAD-S 1.6 cooled 6 melts of about 99 atoms (starting temperature 3300 to 4000 K) at 73 to 270 K/ps, with its pressure corrected to DFT's, to 45% of their starting temperature, and then to 300 K in a few ps. VASP, in r²SCAN+rVV10 without spin, then relaxed each glass's atoms and volume at 0 K. Springs kept the hot anions from pairing. So fast a quench leaves more disorder than a real glass has, and the composition may really crystallise or unmix.", "cell": "Number 4 of 6. One cell's values scatter about the glass's.", "atoms_in_the_cell": {"In": 10, "O": 62, "Sn": 13, "Zn": 7, "Zr": 7}, "structure": {"method": "A learned potential's quench, last relaxed in r²SCAN+rVV10 by our DFT code.", "cubic_cell_side_angstrom": 10.763, "positions_angstrom": {"In": [[7.75, 2.41, 9.49], [6.23, 9.31, 4.3], [5.06, 3.21, 6.9], [4.5, 4.48, 3.59], [2.42, 3.08, 8.94], [5.1, 8.26, 8.69], [8.05, 6.89, 9.16], [3.44, 7.58, 3.54], [2.2, 2.55, 5.68], [1.77, 7.22, 9.6]], "O": [[10.01, 9.24, 0.59], [6.47, 4.48, 6.23], [2.21, 0.75, 4.57], [8.73, 2.88, 5.24], [8.37, 8.92, 8.75], [7.51, 8.16, 3.07], [4.49, 7.34, 6.78], [5.92, 0.27, 3.11], [1.69, 8.79, 3.15], [5.82, 1.97, 0.8], [0.89, 2.76, 7.3], [9.35, 6.13, 7.43], [3.55, 4.03, 10.73], [6.32, 6.45, 8.18], [7.96, 6.05, 4.9], [7.29, 9.9, 1.0], [7.89, 5.45, 1.88], [0.76, 3.63, 4.6], [2.54, 6.8, 5.25], [4.16, 9.5, 4.62], [10.52, 1.02, 5.15], [3.6, 4.13, 5.52], [3.81, 2.59, 2.97], [10.66, 3.82, 2.08], [6.05, 9.93, 7.64], [1.37, 6.12, 7.82], [5.34, 6.46, 4.01], [1.83, 2.55, 1.07], [5.3, 5.15, 1.5], [6.63, 4.13, 10.08], [8.37, 1.56, 2.9], [0.29, 8.5, 8.65], [3.66, 0.24, 1.77], [6.43, 7.03, 10.69], [2.02, 8.82, 0.2], [9.23, 0.39, 7.74], [2.73, 5.55, 2.85], [4.95, 8.36, 2.12], [1.04, 6.3, 0.65], [10.04, 6.95, 2.4], [3.81, 6.95, 9.7], [10.7, 6.63, 5.0], [3.42, 1.37, 9.87], [0.7, 0.62, 9.79], [0.6, 3.74, 9.85], [8.96, 3.34, 7.98], [5.22, 1.68, 5.27], [3.96, 4.51, 8.24], [8.79, 3.28, 0.5], [9.54, 5.9, 10.05], [1.32, 9.05, 6.13], [7.55, 0.06, 5.25], [9.84, 9.43, 3.35], [3.34, 9.66, 8.1], [9.01, 0.84, 10.53], [6.99, 8.26, 5.88], [6.18, 1.9, 8.24], [3.44, 1.86, 7.33], [10.67, 1.05, 2.14], [4.95, 9.97, 10.07], [9.54, 8.83, 5.89], [6.46, 3.48, 3.34]], "Sn": [[6.88, 3.68, 1.36], [0.68, 8.19, 1.55], [9.96, 10.05, 9.45], [6.38, 6.86, 1.96], [9.1, 7.52, 4.18], [4.02, 0.71, 3.8], [0.1, 7.47, 6.84], [7.93, 9.74, 6.92], [3.78, 2.18, 0.96], [9.88, 2.02, 6.79], [5.4, 10.16, 1.2], [6.18, 6.44, 5.99], [7.03, 1.82, 4.36]], "Zn": [[2.07, 4.62, 1.27], [1.39, 5.47, 4.37], [2.38, 10.35, 9.86], [3.16, 5.78, 6.81], [3.22, 8.78, 6.3], [8.48, 4.7, 6.21], [10.38, 4.81, 8.55]], "Zr": [[8.9, 10.55, 1.84], [4.69, 0.49, 8.38], [0.64, 10.01, 4.59], [10.23, 2.47, 3.55], [9.77, 5.34, 1.13], [0.0, 2.17, 0.34], [5.01, 5.35, 9.97]]}}, "density": {"method": "The volume that VASP's r²SCAN+rVV10 gave after the learned potential's quench.", "known_error": "It was 4% from the measured density (root mean square) in 45 oxide glasses and dense films.", "g_per_cm3": 6.37}, "thermal_conductivity": {"method": "Calculated by the harmonic theory of Allen and Feldman, in r²SCAN+rVV10 without spin, by our plane-wave PAW DFT code. That relaxed the cell's atoms again at its volume, to 0.003 eV/Å, and found its force constants by perturbation theory, at 500 eV and Γ. They were interpolated to 4×4×4 wavevectors, with the long-ranged forces of the Born charges. A mode's diffusivity sums its couplings to the others by the heat flux, and we gave that sum's delta function a Gaussian's standard deviation of 1.1 meV, which is four spacings of the lower half of the modes. The modes have Bose–Einstein statistics, and the structure is frozen at every temperature. Anharmonicity, the long free paths of sound waves, any electrons' heat and a film's interfaces are left out.", "known_error": "It usually reads low, and it failed its check on films. For about 55 bulk oxide glasses at room temperature, it gave a median 0.8 of the measured value, and 0.65 to 1.1 for eight in ten. About a quarter of those were measured as diffusivities, which we multiplied by our own heat capacities. For 19 oxide and nitride films the median was 0.8 too, but that range was 0.5 to 1.6, and it predicted the changes between one laboratory's films no better than assuming none. In–Zn and In–Ga–Zn oxides read 0.45 to 0.75, and no oxide of Hf or Zr could be checked. Other temperatures are nearly unchecked, and the cold values can be much lower still, as Si₃N₄'s was at 100 K.", "at_300_k_w_per_m_k": 0.894, "along_x_y_and_z_at_300_k_w_per_m_k": [0.891, 0.862, 0.929], "by_temperature_w_per_m_k": {"100 K": 0.474, "150 K": 0.642, "200 K": 0.758, "250 K": 0.839, "300 K": 0.894, "400 K": 0.961, "500 K": 0.997, "600 K": 1.02}}, "dielectric_response": {"method": "Perturbation theory in r²SCAN+rVV10 by our DFT code, on a shifted 2×2×2 mesh, with the ions' part from the harmonic modes at Γ. One soft mode can dominate that part in a cell.", "known_error": "These weren't themselves checked against measurements. In 356 oxide cells both constants were a median 2% above those of a method in VASP, whose static constant erred by about 25% against measured oxides. That one was 1.6 to 1.8 times too high for five of nine films with much La or Zr, and only 0.4 to 0.6 of the four highest measured constants, those of Nb₂O₅, SrTa₂O₆, LaLuO₃ and a bismuth borate.", "electronic_dielectric_constant": 4.39, "static_dielectric_constant": 16.3, "mean_born_charges_e": {"In": 3.34, "O": -2.23, "Sn": 4.13, "Zn": 2.28, "Zr": 5.04}}, "notes_on_the_results": {"remarks": ["2 of the 6 melts showed Bragg peaks at first, and ended amorphous only when cooled again, faster."]}, "run_times": ["r²SCAN+rVV10 relaxation, perturbation theory with a field and Allen–Feldman sums in our DFT code (99 atoms): 649 s on 16 vCPUs (AMD EPYC)."]}